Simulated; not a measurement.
{"formula": "HgRhF6", "space_group": "R-3", "property": "phonon spectrum", "method": {"name": "harmonic phonons by finite displacements in r²SCAN", "program": "Our DFT code for the forces and phonopy 4.13 for the interpolation, with our own scripts for the force constants and sums", "known_error": "In our tests of r²SCAN, 11 of 136 crystals with a measured structure had an imaginary mode, and in 7 crystals whose lowest mode was at 20i to 73i cm⁻¹, VASP's lay within 9 cm⁻¹ of it."}, "notes": ["The force constants are from frozen waves at 8 distinct wavevectors, on a superlattice that is at least 10 Å across.", "Its magnetic state has less symmetry than its space group, as has any distortion that comes with it, which can split modes, and where it makes two kinds of one named point, the softer is listed.", "The LO–TO splitting is from Born charges and ε∞ found by perturbation theory in our DFT code with PBEsol+U, on the crystal as relaxed in PBEsol+U, with a U of 3.5 eV on Rh, so the longitudinal modes and the highest frequency are less sure than the rest.", "The optical frequencies at Γ are without the shift of the longitudinal modes.", "The zone's boundary is listed only where a wave doubles the cell.", "The dispersion's lines are in the reciprocal axes of the conventional cell, and run from Γ up to the wave that doubles the primitive cell. A point with * is interpolated, which is least sure for the lowest branches, and can make a real mode imaginary. At ζ = 0 the longitudinal modes have their shift for that direction. A mode with * that lies below the lowest calculated one may be the interpolation's own error. The moments make some equivalent directions unlike. Each line is only one of those, and its indices don't say which.", "A negative frequency is an imaginary one.", "Wavevectors q are in the reciprocal axes of the conventional cell.", "The values leave out spin–orbit coupling.", "The remaining notes are on the crystal's structure and ground state.", "The magnetic orders were compared without spin–orbit coupling, which is strong on Rh, and can change which is lowest.", "r²SCAN can choose the wrong magnetic order, or give one to a crystal that really has none."], "caution": "Some of these results are doubtful; see the notes after them.", "values": {"has_imaginary_modes": true, "most_imaginary_frequency_cm-1": -19, "most_imaginary_at": "q = (1/2, 0, 1/2)", "highest_frequency_cm-1": 639, "optical_frequencies_at_gamma_cm-1": [100, 101, 101, 102, 105, 167, 186, 189, 189, 189, 248, 253, 308, 319, 329, 333, 333, 553, 553, 560, 584], "highest_longitudinal_frequency_at_gamma_cm-1": 635, "frequencies_at_zone_boundary_cm-1": {"q = (1/2, 0, 1/2)": [-19, 40, 49, 68, 78, 108, 109, 123, 182, 187, 212, 232, 255, 265, 270, 273, 301, 335, 337, 402, 535, 541, 580, 619], "q = (0, 0, 3/2)": [27, 30, 61, 61, 61, 110, 111, 117, 182, 193, 193, 245, 253, 253, 258, 306, 306, 311, 324, 342, 534, 534, 572, 639], "q = (0, 1/2, 1)": [27, 36, 40, 73, 93, 113, 122, 129, 147, 161, 206, 210, 212, 259, 265, 299, 327, 332, 333, 452, 560, 565, 566, 583]}, "dispersion_cm-1": {"(ζ, 0, 0)": {"ζ = 0": [0, 0, 0, 100, 101, 102, 105, 127, 167, 186, 189, 189, 190, 248, 253, 308, 319, 329, 333, 338, 553, 560, 584, 623], "ζ = 1/4*": [-18, 26, 44, 66, 86, 110, 125, 126, 177, 182, 197, 215, 225, 241, 258, 296, 317, 325, 347, 356, 550, 554, 582, 619], "ζ = 3/8*": [-16, 37, 41, 66, 83, 108, 120, 124, 179, 184, 204, 231, 234, 250, 267, 286, 319, 322, 359, 371, 542, 554, 580, 614], "ζ = 3/4*": [2, 30, 48, 67, 89, 97, 108, 121, 172, 190, 204, 233, 245, 253, 265, 295, 304, 322, 342, 373, 538, 562, 574, 613], "ζ = 9/8*": [10, 35, 45, 69, 84, 104, 115, 117, 181, 190, 196, 214, 246, 252, 258, 299, 310, 317, 336, 353, 540, 547, 573, 629], "ζ = 3/2": [27, 36, 40, 72, 93, 113, 122, 129, 148, 172, 206, 210, 212, 259, 265, 299, 327, 332, 336, 447, 559, 564, 565, 583]}, "(ζ, ζ, 0)": {"ζ = 0": [0, 0, 0, 100, 101, 102, 105, 127, 167, 186, 189, 189, 190, 248, 253, 308, 319, 329, 333, 338, 553, 560, 584, 623], "ζ = 1/6*": [-20, 40, 41, 63, 85, 108, 123, 126, 178, 187, 193, 221, 236, 240, 259, 293, 322, 325, 344, 364, 543, 561, 581, 616], "ζ = 1/4*": [-19, 20, 44, 78, 86, 102, 115, 124, 177, 196, 199, 226, 250, 256, 270, 278, 315, 326, 353, 389, 536, 565, 579, 605], "ζ = 1/3*": [-26, 23, 40, 88, 94, 95, 109, 124, 169, 201, 204, 218, 246, 259, 269, 287, 314, 321, 352, 417, 542, 567, 577, 592], "ζ = 1/2": [27, 36, 40, 72, 93, 113, 122, 129, 148, 169, 206, 211, 212, 259, 265, 299, 327, 332, 336, 454, 559, 565, 565, 583]}, "(0, 0, ζ)": {"ζ = 0": [0, 0, 0, 100, 101, 101, 102, 135, 167, 186, 189, 189, 189, 248, 253, 314, 319, 329, 333, 333, 553, 553, 584, 635], "ζ = 1/4*": [-4, 5, 17, 92, 93, 109, 109, 133, 171, 186, 189, 190, 192, 249, 253, 313, 317, 324, 334, 337, 552, 552, 583, 636], "ζ = 3/8*": [-2, 8, 26, 88, 89, 112, 112, 131, 175, 187, 189, 191, 196, 249, 254, 313, 315, 321, 336, 340, 551, 551, 582, 636], "ζ = 3/4*": [16, 19, 47, 76, 76, 115, 115, 122, 187, 190, 190, 204, 216, 253, 254, 308, 312, 313, 336, 344, 544, 545, 578, 637], "ζ = 9/8*": [25, 28, 58, 65, 65, 112, 112, 117, 184, 192, 193, 232, 241, 253, 256, 305, 307, 312, 330, 344, 537, 537, 574, 639], "ζ = 3/2": [27, 30, 61, 61, 61, 110, 111, 117, 182, 193, 193, 245, 253, 253, 258, 306, 306, 311, 324, 342, 534, 534, 572, 639]}}, "density_of_states": {"bin_width_cm-1": 40, "percent_of_modes": [8, 6, 14, 4, 9, 9, 10, 8, 9, 2, 2, 0, 0, 6, 8, 3], "percent_imaginary": 2.2}, "mean_frequency_cm-1": null, "zero_point_energy_meV_per_atom": null, "vibrational_entropy_J_per_K_mol_atoms": null, "isochoric_heat_capacity_J_per_K_mol_atoms": null}, "structure": {"cell": {"a": 5.146, "c": 14.646}, "sites": [["Hg", "3a", 0, 0, 0], ["Rh", "3b", 0, 0, 0.5], ["F", "18f", 0.0202, 0.3784, 0.0899]], "relaxed_in": "r²SCAN", "starting_structure": "a calculated one from the Materials Project"}, "ground_state": {"method": "r²SCAN", "program": "our DFT code", "energy_above_hull_meV_per_atom": 0, "magnetic_order": "antiferromagnetic", "kind_of_order_is_decided_in_this_method": false}, "notes_on_the_results": {"notes": ["There are imaginary modes at 3 of the 8 wavevectors that were calculated. The lowest calculated mode is 19i cm⁻¹ at q = (1/2, 0, 1/2). It has 57% of its kinetic energy on Hg and 43% on F. F moves furthest. So the crystal would probably distort at 0 K, unless zero-point motion prevents it. Heat can make such a structure stable, which harmonic phonons can't show.", "The sums over the modes don't count as values, since they need every mode to be real. With every imaginary mode, which is 2.2% of all, taken as a real one of the same size, the sums over the zone give a mean frequency of 253 cm⁻¹, a zero-point energy of 47.1 meV per atom, and at 298 K an entropy of 30.6 and a heat capacity of 21.3 J/(K·mol of atoms). The lowest gap in the spectrum runs from 135 to 147 cm⁻¹.", "The forces are those of its calculated antiferromagnetic order at 0 K.", "The remaining notes are on the crystal's structure and ground state.", "The magnetic order is undecided, since the lowest states are too close to rank with confidence.", "The gap depends on the order: in r²SCAN and on the same k-points, another state, with a net moment of 1.0 μB per formula unit, has a gap that is 0.10 eV narrower.", "Without a U, the gap in r²SCAN of a compound with moments on an open d shell can be several times too narrow."]}, "run_times": {"this_property": ["Our DFT code, r²SCAN single point, 124 runs (spin-polarised): from 22 s (16 atoms, 256 k-points) to 2.0 min (32 atoms, 128 k-points) on 16 vCPUs (AMD EPYC), summing to 2.3 h.", "Our DFT code, PBEsol+U single point, 4 runs (16 atoms, spin-polarised): from 9 s (24 k-points, light settings) to 17 s (48 k-points) on 4 vCPUs (AMD EPYC), summing to 52 s.", "Our DFT code, PBEsol+U single point, 2 runs (16 atoms, spin-polarised): 16 s (192 k-points) and 23 s (196 k-points) on 16 vCPUs (AMD EPYC).", "Our DFT code, PBEsol+U search for the lowest filling of the orbitals, 2 runs (16 atoms, 18 k-points, spin-polarised, light settings): 6 to 54 s each on 4 vCPUs (AMD EPYC).", "Our DFT code, PBEsol+U relaxation (16 atoms, 90 k-points, spin-polarised, 7 steps): 23 s on 16 vCPUs (AMD EPYC).", "Our DFT code, PBEsol+U single point with band energies, 2 runs (16 atoms, 196 k-points, spin-polarised): 12 s (bands at 34 k-points) and 33 s (bands at 308 k-points) on 16 vCPUs (AMD EPYC).", "Our DFT code, PBEsol+U DFPT permittivity and Born charges with their ground state (16 atoms, 108 k-points, further k-points of its own for the field's response, spin-polarised): 56 s on 16 vCPUs (AMD EPYC).", "phonopy, phonon spectrum and thermal properties from given force constants (8 atoms): 5 s on 4 vCPUs (AMD EPYC).", "phonopy, phonon density of states from given force constants (8 atoms): 3 s on 4 vCPUs (AMD EPYC).", "phonopy, phonon dispersion from given force constants (8 atoms): 2 s on 4 vCPUs (AMD EPYC).", "Together these used 38 vCPU-hours."]}}